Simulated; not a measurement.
{"formula": "Mg2Pd3Al2", "space_group": "R-3m", "property": "electric field gradients and quadrupole couplings", "method": {"name": "r²SCAN", "program": "our DFT code", "known_error": "In our tests on 74 crystals, 83 quadrupole couplings of various elements lay typically 10% from the measured ones, and within 25% four times in five, though small ones can be far off."}, "notes": ["The gradients are for atoms at rest. Vzz is the tensor's principal value of largest size. A coupling is the size of eQVzz/h, for the isotope's tabulated quadrupole moment Q (Stone, IAEA, INDC(NDS)-0833, 2021). A site's number counts its element's sites in the structure's order."], "caution": "Some of these results are doubtful; see the notes after them.", "structure": {"cell": {"a": 4.386, "c": 20.567}, "sites": [["Mg", "6c", 0, 0, 0.3818], ["Pd", "3a", 0, 0, 0], ["Pd", "6c", 0, 0, 0.2479], ["Al", "6c", 0, 0, 0.1277]], "relaxed_in": "r²SCAN", "starting_structure": "a calculated one from the Alexandria database"}, "values": {"sites": {"Mg": {"Vzz_1e21_V_per_m2": 1.6, "asymmetry": 0.0, "isotope": "25Mg", "quadrupole_coupling_size_MHz": 7.69, "highest_NQR_line_MHz": 2.31}, "Pd1": {"Vzz_1e21_V_per_m2": -2.26, "asymmetry": 0.0, "isotope": "105Pd", "quadrupole_coupling_size_MHz": 36.1, "highest_NQR_line_MHz": 10.8}, "Pd2": {"Vzz_1e21_V_per_m2": -0.74, "asymmetry": 0.0, "isotope": "105Pd", "quadrupole_coupling_size_MHz": 11.8, "highest_NQR_line_MHz": 3.54}, "Al": {"Vzz_1e21_V_per_m2": -2.98, "asymmetry": 0.0, "Vzz_axis": "along c (towards a neighbouring Pd)", "isotope": "27Al", "quadrupole_coupling_size_MHz": 10.6, "highest_NQR_line_MHz": 3.17}}}, "ground_state": {"method": "r²SCAN", "program": "our DFT code", "energy_above_hull_meV_per_atom": 56, "magnetic_order": "none"}, "notes_on_the_results": {"notes": ["By Löwdin's projections, Al's p orbital along the axis of Vzz holds 0.96 electrons, and the two across it 0.74 each on average. These counts move charge from anions to cations, so they compare only between sites with like neighbours, and to about 0.03 electron. In our tests such counts followed large changes of a gradient, but not always those of about 10%.", "The gradient at Pd1 and Pd2 is what is left of large parts that cancel. In our repeats of gradients over 0.3 × 10²¹ V/m² that passed our other checks, our DFT code's and VASP's sizes differed by over a quarter at 3 of 36 sites of Pd and 12 of 55 of Pt.", "At Mg, Pd1 and Pd2, a coarser mesh of k-points may change the gradient by up to a quarter, or by 0.04 × 10²¹ V/m² where it is small."]}, "run_times": {"this_property": ["Our DFT code, r²SCAN single point with electric field gradients (7 atoms, 4,000 k-points): 14 s on 16 vCPUs (AMD EPYC).", "Our DFT code, r²SCAN single point with electric field gradients (7 atoms, 1,936 k-points): 22 s on 4 vCPUs (AMD EPYC).", "Our DFT code, r²SCAN single point (7 atoms, 864 k-points): 19 s on 4 vCPUs (AMD EPYC).", "Together these used 6.5 vCPU-minutes."]}}